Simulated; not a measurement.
{"formula": "SrLaGaO4", "space_group": "Cmcm", "property": "Bader charges", "method": {"name": "r²SCAN, with Bader's analysis of the density", "program": "our DFT code", "known_error": "In our tests on over 100 crystals, our DFT code's and VASP's mean charges of an element differed by 0.01 e in the median, and by about 0.3 e at most, in perchlorates, where our DFT code's match a calculation with all the electrons."}, "notes": ["A Bader charge is not an oxidation state: in a salt it's usually smaller, and in an alloy it also counts how the atoms share the space.", "Our own script averages the atoms' charges, and gives any maximum of the density on a bond between two like atoms of a non-metal or metalloid to those atoms.", "The remaining notes are on the crystal's structure and ground state.", "The gap in r²SCAN is typically 20 to 30% too narrow, by our tests."], "caution": "The crystal's structure or ground state is in some doubt; see the notes after the results.", "structure": {"cell": {"a": 5.436, "b": 12.63, "c": 5.438}, "sites": [["Sr", "4c", 0, 0.1059, 0.25], ["La", "4c", 0, 0.3897, 0.25], ["Ga", "4c", 0, 0.7553, 0.25], ["O", "4c", 0, 0.5774, 0.25], ["O", "4c", 0, 0.9127, 0.25], ["O", "8d", 0.25, 0.25, 0]], "relaxed_in": "r²SCAN", "starting_structure": "a calculated one from the Alexandria database"}, "values": {"mean_charges_e": {"Sr": 1.58, "La": 2.12, "Ga": 1.98, "O": -1.42}, "mean_basin_volumes_Å3": {"Sr": 15.7, "La": 18.2, "Ga": 6.7, "O": 13.2}}, "ground_state": {"method": "r²SCAN", "program": "our DFT code", "energy_above_hull_meV_per_atom": 7, "magnetic_order": "none"}, "notes_on_the_results": {"notes": ["The remaining notes are on the crystal's structure and ground state.", "The crystal lies 7 meV per atom above another structure of this formula, one from the Materials Project in space group I4mm."]}, "run_times": {"this_property": ["Our DFT code, r²SCAN single point with Bader charges (14 atoms, 200 k-points): 25 s on 4 vCPUs (AMD EPYC)."]}}